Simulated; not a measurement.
{"conductor": "Mo (bcc)", "grain_boundary": "asymmetric 33.6° boundary (-2 -13 5)/(-3 -3 2) (Σ33)", "guest": "C", "series": ["C at the asymmetric 33.6° boundary (-2 -13 5)/(-3 -3 2) (Σ33) of Mo (bcc)", "1.43 guests per nm² at the asymmetric 33.6° boundary (-2 -13 5)/(-3 -3 2) (Σ33) of Mo (bcc)"], "method_of_the_energies": "Plane-wave PAW DFT in our DFT code, at 0 K, without vibrations or spin–orbit coupling. The periodic cell has 284 atoms, and two boundaries about 16 Å apart, which an inversion makes alike. r²SCAN relaxed its atoms (to 0.015 eV/Å, on a coarser mesh, and without the program's test for saddles) and its third vector. The energies are single points on a mesh of 16 k-points in the whole zone, in a single layer along the normal, with a Gaussian smearing of 0.15 eV extrapolated to none, and with the search for lower electronic states on. Those in PBEsol and RPBE are on r²SCAN's structures, scaled evenly to each method's own bulk volume. The plane waves fade out smoothly around 540 eV in r²SCAN, 510 eV in PBEsol and 510 eV in RPBE. The segregation energy is the mean cost of moving a guest to the boundary from the perfect crystal, so a negative one favours the boundary. In the perfect crystal the guest has the lowest of 2 forms that r²SCAN relaxed, in holes that a learned potential proposed or in an atom's place. That cell is fixed, and has 144 sites and 64 k-points. Any of the host's atoms that are gained or lost count at the bulk's energy. The clean boundary has the same cutoffs and k-points.", "method_of_the_resistance": "Landauer transmission at zero bias between two semi-infinite perfect crystals, from plane-wave PAW DFT in our DFT code, in r²SCAN, PBEsol and LAK (the meta-GGA of Lebeda, Aschebrock and Kümmel), all on one structure. The junction's potential comes from a slab of 408 atoms, with about 15 Å or more of each crystal, k-points that span 38 Å or more, a Gaussian smearing of 0.1 eV and no search for lower electronic states. Each crystal's potential comes from a bulk run of its own. The plane waves fade out smoothly around 540 eV in r²SCAN, 510 eV in PBEsol and 570 eV in LAK. The conductance per area, G, is averaged over the electrons' energies at 300 K, with the atoms at rest, and is summed over 42 inequivalent k-points in r²SCAN, on a fixed mesh of 10×8. With G₁ and G₂ the perfect crystals' ballistic conductances, the specific resistance is 1/G − (1/G₁ + 1/G₂)/2, a formula that takes the arriving electrons' directions to be randomised. 1 fΩ m² is 10⁻¹⁵ Ω m². The junction is one boundary of the periodic cell, cut midway to the next on each side, and not relaxed again. The program's second, refined self-consistent run was left out.", "structure_found_by": "The clean boundary is the lowest that r²SCAN relaxed after a search on learned potentials. Each of its repeats was given 2 guests. 2 independent searches, and one more from their best, made 4,629 trials on the learned NEP89 and PET-MAD-XS, many with annealing, that varied the guests' places and the host's atoms. The learned PET-MAD ranked the best, and another learned potential annealed the lowest again. r²SCAN relaxed 8 candidates, and this is the lowest that ended soundly, as the relaxation's mesh ranked them. No larger repeat was tried, and the search kept the boundary to a layer about 10 Å thick. The host could rebuild, so the added resistance includes any change of the host's own form, and the segregation energy any gain that the clean boundary's search had missed.", "tests": "For three lone O and C atoms at such boundaries in Ru and Cu, finer meshes at the boundary changed the segregation energy by at most 0.025 eV (2.5%). A finer sum over k-points, with 15 Å of each crystal in place of 11, changed the added resistance by at most 3% of itself. Thicker grains weren't tested with a guest. Without one, grains about 1.7 times as thick changed the resistance by 7% in MoSi2, by 4% in Cu and by under 2% in seven other conductors. On 15 ordered grain boundaries in 11 conductors, 25 Å of each crystal in the slab changed the resistance by at most 0.5%. As a second code, SIESTA with TBtrans repeated 21 of our smaller general boundaries and faults in PBEsol, on the same structures and by the same formula. Of those, 9 had guests, and all were drawn at random. Our DFT code's whole resistance differed from SIESTA's by a median 0.9%, and by at most 19%.", "lab_check": "We found no usable measurement of what a known amount of an impurity adds to a boundary's resistance. On elemental metals' clean boundaries this method missed its lab check, as in earlier studies, since real polycrystals resisted up to several times as much. These energies haven't been compared with measurements.", "geometry": {"chosen": "At random, from the boundaries with unlike planes on the two sides that fit a small periodic cell, are turned by over 15° and lie over 10° from a symmetric one, leaving out those near Σ3 to Σ11. It stands for a general boundary, but isn't a draw from a real film's.", "lower grain": {"plane": "(-2 -13 5)", "along_x": "[-1 -1 -3]"}, "upper grain": {"plane": "(-3 -3 2)", "along_x": "[-1 -1 -3]"}, "disorientation_deg": 33.6, "that_smallest_equivalent_rotation's_axis_from_the_boundary's_normal_deg": 90, "sigma": 33, "largest_strain_of_either_grain_in_the_plane_percent": 0.0, "r²SCAN_lattice_constants_A": [3.151, 3.151, 3.151]}, "guests_per_nm2": 1.43, "segregation_energy_eV": {"r²SCAN": -2.39, "PBEsol": -2.41, "RPBE": -2.16}, "resistance": {"r²SCAN": {"specific_resistance_fOhm_m2": 0.885, "conductance_per_fOhm_m2": 0.5852, "perfect_crystal's_ballistic_conductance_per_fOhm_m2": {"lower grain": 1.22, "upper grain": 1.21}, "percent_of_channels_reflected": {"lower grain": 52.1, "upper grain": 51.5}, "percent_that_must_reflect_for_want_of_a_channel_at_the_same_wavevector_of_this_cell": {"lower grain": 6.0, "upper grain": 4.0}, "change_in_the_resistance_on_every_other_k_point_percent": 1.8}, "PBEsol": {"specific_resistance_fOhm_m2": 0.854, "conductance_per_fOhm_m2": 0.6058, "perfect_crystal's_ballistic_conductance_per_fOhm_m2": {"lower grain": 1.27, "upper grain": 1.24}, "percent_of_channels_reflected": {"lower grain": 52.1, "upper grain": 51.3}, "percent_that_must_reflect_for_want_of_a_channel_at_the_same_wavevector_of_this_cell": {"lower grain": 5.0, "upper grain": 4.0}, "change_in_the_resistance_on_every_other_k_point_percent": 2.3}, "LAK": {"specific_resistance_fOhm_m2": 0.936, "conductance_per_fOhm_m2": 0.5592, "perfect_crystal's_ballistic_conductance_per_fOhm_m2": {"lower grain": 1.18, "upper grain": 1.17}, "percent_of_channels_reflected": {"lower grain": 52.6, "upper grain": 52.1}, "percent_that_must_reflect_for_want_of_a_channel_at_the_same_wavevector_of_this_cell": {"lower grain": 6.0, "upper grain": 5.0}, "change_in_the_resistance_on_every_other_k_point_percent": 0.8}}, "its_range_across_methods_as_percent_of_their_mean": 9.2, "resistivity_that_one_such_boundary_across_a_line_every_10_nm_would_add_uOhm_cm": {"r²SCAN": 8.85, "PBEsol": 8.54, "LAK": 9.36}, "the_clean_boundary": {"r²SCAN_energy_J_m2": 2.08, "specific_resistance_fOhm_m2": {"r²SCAN": 0.838, "PBEsol": 0.813, "LAK": 0.886}}, "added_resistance": {"fOhm_m2": {"r²SCAN": 0.047, "PBEsol": 0.041, "LAK": 0.049}, "as_percent_of_the_clean": {"r²SCAN": 5.6, "PBEsol": 5.0, "LAK": 5.5}, "agreement": "Every method has the resistance rise.", "fOhm_m2_on_every_other_k_point": {"r²SCAN": 0.052, "PBEsol": 0.051, "LAK": 0.047}}, "the_boundary": {"about": "In r²SCAN, against the perfect crystal with as many atoms. An atom is disturbed if its dozen or so nearest neighbours lie, as a root mean square, over 0.27 Å from their places on either side. Those counts, the distances and the holes are of the host's atoms alone. A guest's neighbours reach to 1.25 times its shortest bond to another element, allowing for the atoms' sizes.", "guests": [{"height_over_the_boundary's_plane_A": -0.6, "neighbours_A": [["Mo", 2.19], ["Mo", 2.2], ["Mo", 2.21], ["Mo", 2.24], ["Mo", 2.27], ["Mo", 2.28], ["Mo", 2.44]], "Voronoi_volume_A3": 10.6, "Bader_charge_e": -1.5}, {"height_over_the_boundary's_plane_A": -0.7, "neighbours_A": [["Mo", 2.19], ["Mo", 2.2], ["Mo", 2.21], ["Mo", 2.23], ["Mo", 2.27], ["Mo", 2.28], ["Mo", 2.44]], "Voronoi_volume_A3": 10.6, "Bader_charge_e": -1.5}], "the_guest_in_the_bulk": {"sort": "an added atom", "neighbours_A": [["Mo", 1.95], ["Mo", 1.95], ["Mo", 2.18], ["Mo", 2.18], ["Mo", 2.18], ["Mo", 2.18]], "Voronoi_volume_A3": 9.2, "Bader_charge_e": -1.56}, "with_the_guests": {"repeat's_area_A2": 139.7, "excess_volume_A3_per_A2": 0.29, "disturbed_atoms_per_nm2": 30.1, "thickness_of_their_layer_A": 5.4, "change_in_pairs_within_3.8_A_per_nm2": {"Mo–Mo": -11.5}, "shortest_distances_A": {"Mo–Mo": {"here": 2.48, "in_the_bulk": 2.73}}, "roomiest_hole's_distance_to_its_atoms_A": {"here": 2.21, "in_the_bulk": 1.76}}, "clean": {"repeat's_area_A2": 139.7, "excess_volume_A3_per_A2": 0.24, "disturbed_atoms_per_nm2": 31.5, "thickness_of_their_layer_A": 5.3, "change_in_pairs_within_3.8_A_per_nm2": {"Mo–Mo": -8.6}, "shortest_distances_A": {"Mo–Mo": {"here": 2.5, "in_the_bulk": 2.73}}, "roomiest_hole's_distance_to_its_atoms_A": {"here": 2.09, "in_the_bulk": 1.76}}}, "structure": {"repeat_in_the_plane_A": [[10.4499, 0.0, 0.0], [0.0, 13.3676, 0.0]], "lower_crystal": {"fills_the_heights_below_A": 0.0, "vectors_A": [[-5.225, 0.0, 0.0], [0.0, -13.3676, 0.0], [0.475, 5.1985, 0.2239]], "atoms_A": [["Mo", 2.375, 4.085, -0.112]]}, "atoms_between_A": [["Mo", 8.071, 9.28, 0.103], ["Mo", 2.846, 9.28, 0.103], ["Mo", 8.554, 1.115, 0.345], ["Mo", 3.33, 1.115, 0.345], ["Mo", 9.025, 6.314, 0.567], ["Mo", 3.8, 6.314, 0.567], ["Mo", 9.494, 11.51, 0.776], ["Mo", 4.269, 11.51, 0.776], ["Mo", 4.755, 3.345, 1.019], ["Mo", 9.98, 3.345, 1.019], ["Mo", 5.225, 8.539, 1.224], ["Mo", 0.0, 8.539, 1.224], ["Mo", 5.701, 0.373, 1.456], ["Mo", 0.476, 0.373, 1.455], ["Mo", 0.955, 5.569, 1.683], ["Mo", 6.18, 5.569, 1.683], ["Mo", 6.644, 10.769, 1.903], ["Mo", 1.419, 10.769, 1.903], ["Mo", 7.125, 2.605, 2.142], ["Mo", 1.9, 2.605, 2.142], ["Mo", 7.599, 7.792, 2.345], ["Mo", 2.374, 7.792, 2.345], ["Mo", 2.85, 12.994, 2.569], ["Mo", 8.074, 12.994, 2.569], ["Mo", 3.338, 4.827, 2.811], ["Mo", 8.563, 4.827, 2.811], ["Mo", 3.792, 10.019, 3.011], ["Mo", 9.017, 10.019, 3.011], ["Mo", 9.502, 1.861, 3.255], ["Mo", 4.277, 1.861, 3.255], ["Mo", 9.977, 7.043, 3.48], ["Mo", 4.752, 7.043, 3.48], ["Mo", 10.437, 12.247, 3.685], ["Mo", 5.212, 12.247, 3.686], ["Mo", 5.719, 4.094, 3.951], ["Mo", 0.494, 4.094, 3.95], ["Mo", 6.169, 9.275, 4.126], ["Mo", 0.945, 9.275, 4.126], ["Mo", 6.65, 1.115, 4.352], ["Mo", 1.425, 1.115, 4.351], ["Mo", 7.124, 6.287, 4.582], ["Mo", 1.9, 6.287, 4.582], ["Mo", 7.577, 11.505, 4.828], ["Mo", 2.353, 11.505, 4.828], ["Mo", 2.866, 3.37, 5.044], ["Mo", 8.091, 3.37, 5.044], ["Mo", 3.323, 8.55, 5.24], ["Mo", 8.548, 8.55, 5.24], ["Mo", 3.809, 0.36, 5.47], ["Mo", 9.034, 0.36, 5.47], ["Mo", 9.521, 5.528, 5.72], ["Mo", 4.296, 5.529, 5.72], ["Mo", 9.911, 10.737, 5.912], ["Mo", 4.687, 10.738, 5.912], ["Mo", 10.419, 2.609, 6.159], ["Mo", 5.195, 2.609, 6.161], ["Mo", 5.698, 7.834, 6.341], ["Mo", 0.474, 7.834, 6.341], ["Mo", 6.144, 12.997, 6.55], ["Mo", 0.919, 12.997, 6.55], ["Mo", 1.462, 4.743, 6.998], ["Mo", 6.687, 4.744, 6.998], ["Mo", 7.08, 9.964, 7.039], ["Mo", 1.855, 9.965, 7.039], ["Mo", 7.649, 1.912, 7.148], ["Mo", 2.424, 1.912, 7.148], ["Mo", 8.081, 7.081, 7.355], ["Mo", 2.856, 7.083, 7.355], ["Mo", 8.428, 12.384, 7.734], ["Mo", 3.204, 12.384, 7.734], ["C", 0.84, 2.987, 8.228], ["C", 6.066, 2.986, 8.23], ["Mo", 4.149, 9.16, 8.317], ["Mo", 9.372, 9.16, 8.318], ["Mo", 10.18, 1.108, 8.406], ["Mo", 4.955, 1.105, 8.406], ["Mo", 5.31, 6.437, 8.447], ["Mo", 0.085, 6.436, 8.447], ["Mo", 0.244, 11.46, 8.615], ["Mo", 5.47, 11.46, 8.615], ["Mo", 4.171, 4.042, 8.631], ["Mo", 9.393, 4.043, 8.631], ["Mo", 7.736, 1.912, 9.648], ["Mo", 2.511, 1.912, 9.648], ["Mo", 2.608, 6.324, 9.709], ["Mo", 7.833, 6.326, 9.709], ["Mo", 7.914, 10.843, 9.756], ["Mo", 2.69, 10.843, 9.756], ["Mo", 1.283, 8.635, 10.051], ["Mo", 6.507, 8.635, 10.054], ["Mo", 1.196, 4.138, 10.149], ["Mo", 6.421, 4.139, 10.15], ["Mo", 6.534, 13.092, 10.349], ["Mo", 1.309, 13.092, 10.349], ["Mo", 4.994, 6.375, 10.974], ["Mo", 10.219, 6.374, 10.974], ["Mo", 4.988, 1.931, 10.985], ["Mo", 10.212, 1.931, 10.985], ["Mo", 10.278, 10.76, 11.033], ["Mo", 5.054, 10.76, 11.032], ["Mo", 3.656, 13.075, 11.535], ["Mo", 8.88, 13.075, 11.536], ["Mo", 3.593, 4.115, 11.551], ["Mo", 8.818, 4.116, 11.551], ["Mo", 3.608, 8.561, 11.556], ["Mo", 8.833, 8.562, 11.556], ["Mo", 7.378, 6.363, 12.269], ["Mo", 2.153, 6.363, 12.269], ["Mo", 2.169, 1.934, 12.286], ["Mo", 7.394, 1.934, 12.287], ["Mo", 7.422, 10.808, 12.326], ["Mo", 2.197, 10.808, 12.326], ["Mo", 5.992, 8.575, 12.919], ["Mo", 0.767, 8.576, 12.919], ["Mo", 0.747, 4.139, 12.925], ["Mo", 5.973, 4.139, 12.925], ["Mo", 0.768, 13.052, 12.955], ["Mo", 5.993, 13.052, 12.955], ["Mo", 9.763, 6.352, 13.605], ["Mo", 4.538, 6.352, 13.605], ["Mo", 4.543, 1.912, 13.607], ["Mo", 9.768, 1.913, 13.607], ["Mo", 4.558, 10.812, 13.63], ["Mo", 9.783, 10.812, 13.63], ["Mo", 3.132, 8.577, 14.268], ["Mo", 8.357, 8.577, 14.268], ["Mo", 8.366, 13.052, 14.272], ["Mo", 8.349, 4.137, 14.272], ["Mo", 3.124, 4.137, 14.271], ["Mo", 3.141, 13.052, 14.272], ["Mo", 1.694, 6.353, 14.95], ["Mo", 6.919, 6.353, 14.95], ["Mo", 6.927, 1.91, 14.954], ["Mo", 1.702, 1.91, 14.954], ["Mo", 1.708, 10.812, 14.958], ["Mo", 6.933, 10.812, 14.958], ["Mo", 0.279, 8.584, 15.617], ["Mo", 5.504, 8.584, 15.617], ["Mo", 0.273, 4.128, 15.618], ["Mo", 5.498, 4.128, 15.618], ["Mo", 0.29, 13.043, 15.628], ["Mo", 5.515, 13.043, 15.628]], "upper_crystal": {"fills_the_heights_above_A": 15.961, "vectors_A": [[0.0, -4.4559, 0.0], [5.225, 0.0, 0.0], [-1.425, 2.2279, 0.6717]], "atoms_A": [["Mo", 10.727, 13.042, 15.625]]}}, "run_times": ["search for the boundary's low forms, on the learned potentials NEP89, PET-MAD-XS and PET-MAD, 3 runs: 4,518 to 4,545 s each on 32 vCPUs (AMD EPYC, Intel Xeon).", "anneals by molecular dynamics, and relaxations with a learned potential, and not DFT (284 atoms): 414 s on one shared H100.", "r²SCAN relaxation of a form of the boundary, in our DFT code, 8 runs (284 atoms): 21 to 27 s each on one H100.", "r²SCAN single points of the grains' perfect crystals, in our DFT code, 2 runs (1 atoms): 9 to 13 s each on one H200.", "r²SCAN relaxation of the clean boundary, in our DFT code (280 atoms): 13 s on one H200.", "relaxations of the guest in the perfect crystal's holes, on the learned potential PET-MAD (145 atoms): 44 s on 32 vCPUs (AMD EPYC).", "r²SCAN relaxation of the guest in the perfect crystal, in our DFT code, 2 runs (144 to 145 atoms): 14 to 24 s each on one H200.", "r²SCAN single point of the perfect supercell, in our DFT code, 2 runs (144 atoms): 8 to 79 s each on one H200.", "r²SCAN single point of the guest in the perfect crystal, in our DFT code (145 atoms): 89 s on one H200.", "PBEsol relaxation of the bulk, in our DFT code (1 atoms): 7 s on 16 vCPUs (AMD EPYC).", "PBEsol single point of the guest in the perfect crystal, in our DFT code (145 atoms): 55 s on one H200.", "PBEsol single point of the perfect supercell, in our DFT code (144 atoms): 38 s on one H200.", "RPBE relaxation of the bulk, in our DFT code (1 atoms): 9 s on 16 vCPUs (AMD EPYC).", "RPBE single point of the guest in the perfect crystal, in our DFT code (145 atoms): 60 s on one H100.", "RPBE single point of the perfect supercell, in our DFT code (144 atoms): 38 s on one H200.", "r²SCAN single point of the bicrystal with its guests, in our DFT code (284 atoms): 167 s on one H100.", "PBEsol single point of the bicrystal with its guests, in our DFT code (284 atoms): 91 s on one H100.", "PBEsol single points of the grains' perfect crystals, in our DFT code (1 atoms): 11 s on one H200.", "RPBE single point of the bicrystal with its guests, in our DFT code (284 atoms): 96 s on one H100.", "RPBE single points of the grains' perfect crystals, in our DFT code (1 atoms): 14 s on one H200.", "r²SCAN single point of the bicrystal, in our DFT code (280 atoms): 155 s on one H200.", "PBEsol single point of the bicrystal, in our DFT code (280 atoms): 84 s on one H200.", "RPBE single point of the bicrystal, in our DFT code (280 atoms): 87 s on one H200.", "r²SCAN transmission in our DFT code (408 atoms): 854 s on one H100.", "PBEsol transmission in our DFT code (408 atoms): 748 s on one H100.", "LAK transmission in our DFT code (408 atoms): 945 s on one H100.", "r²SCAN transmission in our DFT code (406 atoms): 482 s on one H200.", "PBEsol transmission in our DFT code (406 atoms): 444 s on one H200.", "LAK transmission in our DFT code (406 atoms): 528 s on one H200.", "r²SCAN relaxation of the boundary with its guests taken out again, in our DFT code (280 atoms): 1,107 s on 32 vCPUs (Intel Xeon)."]}